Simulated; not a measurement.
{"formula": "TlHgGaF6", "space_group": "P312", "property": "point defect", "of": {"defect": "Tl on Hg's site"}, "method": {"name": "HSE06 supercell at one k-point, with the atoms held where r²SCAN left them after a search in PBEsol, and corrected for its size", "program": "VASP 6.6.1, with our DFT code for the band gap and the permittivities, and pydefect 0.10.1 for the correction"}, "notes": ["Charges from +1 to −1 were calculated, in a supercell of 54 atoms whose images lie 9.9 Å apart. There, at one mean-value k-point, away from Γ, VASP relaxed ten defect structures with PBEsol, and then, with r²SCAN, the best at each charge that the defect held. A relaxation stops, often at its first step in the second functional, once it is predicted to gain under 4 meV more in the first or 8 meV in the second, and that gain is counted. One that runs out of steps may have up to 50 meV left. The size correction (after Kumagai and Oba) uses a static permittivity of 8.3 to 15.1 by axis.", "Only the nearest neighbours are listed, so longer bonds may be left out.", "In such a compound of Tl, HSE06's gap may be too wide as well as too narrow, and the levels' depths err with it.", "The remaining notes are on the crystal's structure and ground state.", "Without spin–orbit coupling, the gap in r²SCAN of a halide of Tl or Pb is typically about 10% too narrow."], "structure": {"cell": {"a": 5.726, "c": 5.65}, "sites": [["Tl", "1a", 0, 0, 0], ["Hg", "1d", "1/3", "2/3", 0.5], ["Ga", "1f", "2/3", "1/3", 0.5], ["F", "6l", 0.4016, 0.0525, 0.6914]], "relaxed_in": "r²SCAN", "starting_structure": "a calculated one from the Alexandria database"}, "values": {"host_band_gap_eV": 3.89, "stable_charges": [1, -1], "transition_levels": [{"charges": "+1/-1", "above_valence_band_eV": 1.92, "below_conduction_band_eV": 1.97}]}, "ground_state": {"method": "r²SCAN", "program": "our DFT code", "energy_above_hull_meV_per_atom": 36, "magnetic_order": "none"}, "notes_on_the_results": {"notes": ["VASP then ran HSE06 on three of the defect's structures and on the perfect cell, with the atoms held. Those are the states that were stable in r²SCAN or might become so, and the hybrid hasn't tested any other charge. The valence-band top is the perfect cell's highest level, moved by r²SCAN's step from its k-point to the true top, and the gap of 3.9 eV is HSE06's by our DFT code. These values leave out spin–orbit coupling, which narrows the ground state's gap by 0.03 eV.", "As the Fermi level rises through the gap, the defect's charge goes from +1 to −1. (+1/−1) lies 1.92 eV above the valence-band top and 1.97 eV below the conduction-band bottom. It takes more than one electron at once (negative U), and there the charge 0 lies 0.21 eV higher.", "Counting from the valence-band top, the study from r²SCAN's energies, in the same gap, has (+1/−1) at 1.77 eV.", "At a charge of +1, it has 6 F at 2.20 Å, where Hg had 6 F at 2.31 Å. At a charge of −1, it has 6 F at 2.69 to 2.73 Å, where Hg had 6 F at 2.31 Å, and lies 1.0 Å off the site, and 6 F atoms have moved 0.6 to 0.7 Å off their sites."], "on_the_method": {"known_error": "This sort of defect wasn't checked systematically, but donors' levels deeper than 0.1 eV were 0.3 eV from measured ones on average, and anion vacancies' 0.5 eV."}}, "run_times": {"this_property": ["Our DFT code, r²SCAN single point (9 atoms, 7×7×7 k-mesh): 8 s on 4 vCPUs (AMD EPYC).", "Our DFT code, HSE06 single point with band energies (9 atoms, 4×4×4 k-mesh, bands at 1 k-point): 15 s on 16 vCPUs (AMD EPYC).", "Our DFT code, r²SCAN single point with band energies (9 atoms, 5×5×5 k-mesh, bands at 4 k-points): 5 s on 4 vCPUs (AMD EPYC).", "Our DFT code, r²SCAN DFPT Γ-point phonons, permittivity and Born charges with their ground state (9 atoms, 4×4×4 k-mesh, further k-points of its own for the field's response): 11 s on 16 vCPUs (AMD EPYC).", "pydefect, finite-size charge corrections, 11 runs: 2 to 3 s each on 4 vCPUs (AMD EPYC), summing to 23 s.", "Its runs, timed or not, include those on the perfect crystal, and the semilocal search for the defect's structures."]}}